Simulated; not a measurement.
{"formula": "RbScP2S7", "space_group": "C2", "property": "relaxed structure and formation energy", "method": {"name": "r²SCAN+rVV10", "program": "dft"}, "notes": ["The hull is built from a list of measured and predicted phases of these elements, in the same method. Most of those were relaxed by a learned potential and then loosely by DFT, which in a few left the potential's cell as it was.", "In our tests the cohesive energies of 22 transition metals missed by 0.4 eV per atom on average, and a compound carries its elements' errors in proportion.", "A label such as S1 counts that element's sites, in the structure's order.", "Our list of phases has no other structure of this formula, so none was compared.", "The gap in r²SCAN+rVV10 is typically 20 to 30% too narrow, by our tests."], "values": {"formation_energy_eV_per_atom": -0.995, "energy_above_hull_meV_per_atom": 0, "cohesive_energy_eV_per_atom": 4.06, "band_gap_eV": 2.31, "gap_is_direct": false, "least_direct_gap_eV": 2.33, "density_g_per_cm3": 2.54, "volume_Å3_per_atom": 24.77, "magnetic_order": "none", "dimensions_of_bonding": 3, "is_polar": true, "nearest_neighbours_Å": {"P–S": 2.01, "Sc–S": 2.56, "Rb–S": 3.45}, "neighbours": {"Rb": "10 S at 3.45 to 3.99 Å [2 more S at 4.20 Å]", "Sc": "6 S (2 at 2.56, 2 at 2.59 and 2 at 2.60 Å) [ScS₆ octahedron, angles 79 to 106°]", "P": "4 S (2 at 2.01, 1 at 2.03 and 1 at 2.15 Å)", "S1": "2 P at 2.15 Å (106° apart) and 2 Rb at 3.45 Å", "S2 and S4": "1 P at 2.01 Å, 1 Sc at 2.59 to 2.60 Å (P–S–Sc 85 to 114°) and 1 Rb at 3.45 to 3.61 Å", "S3": "1 P at 2.03 Å, 1 Sc at 2.56 Å (P–S–Sc 86°) and 2 Rb at 3.62 and 3.99 Å"}, "shortest_distances_of_other_pairs_Å": {"Rb–P": 4.19}, "lowest_mixture_of_other_formulas": [{"formula": "ScPS4", "space_group": "P-1", "share_of_atoms": 0.545, "formation_energy_eV_per_atom": -1.094, "structure_is_from": "the Materials Project"}, {"formula": "Rb2P2S6", "space_group": "Immm", "share_of_atoms": 0.455, "formation_energy_eV_per_atom": -0.821, "structure_is_from": "the Materials Project"}], "energy_above_that_mixture_meV_per_atom": -26}, "structure": {"cell": {"a": 8.711, "b": 9.855, "c": 6.413, "beta": 98.2}, "sites": [["Rb", "2a", 0, 0, 0], ["Sc", "2b", 0, 0.6114, 0.5], ["P", "4c", 0.1961, 0.2593, 0.5892], ["S", "2b", 0, 0.1287, 0.5], ["S", "4c", 0.1337, 0.4229, 0.7455], ["S", "4c", 0.1673, 0.6393, 0.2055], ["S", "4c", 0.2018, 0.7867, 0.6704]], "relaxed_in": "r²SCAN+rVV10", "before_relaxation": {"source": "a calculated one from the Open Quantum Materials Database", "space_group": "C2", "cell": {"a": 8.772, "b": 9.977, "c": 6.665, "beta": 98.47}, "sites": [["Rb", "2a", 0, 0, 0], ["Sc", "2b", 0, 0.5899, 0.5], ["P", "4c", 0.1988, 0.2399, 0.5837], ["S", "2b", 0, 0.1129, 0.5], ["S", "4c", 0.1426, 0.4048, 0.7338], ["S", "4c", 0.1675, 0.6184, 0.2179], ["S", "4c", 0.1994, 0.7645, 0.6676]]}}, "notes_on_the_results": {"notes": ["DFT reaches this structure both by itself and after a learned potential has taken the relaxation's first steps. No distortion of lower symmetry was looked for, except any that an order of spins or orbitals brings, so the crystal may be unstable against one.", "Through its 6 S, Sc shares edges with 2 P, and corners with 2 P. Through its 4 S, P shares an edge with 1 Sc, and corners with 1 Sc and 1 P (P–S–P 106°). That count leaves out Rb.", "The formation energy is relative to bcc Rb, hcp Sc (ferromagnetic in r²SCAN+rVV10, unlike the real metal; the moments lower that metal by about 40 meV per Sc atom), black P (measured enthalpies usually start from red P or else from white P, which lies higher) and orthorhombic S₈.", "No moments survive from a start with parallel spins.", "The band gap is indirect, from Γ to a point near k = (0.07, 0, −0.22). At their nearest, the two edges' k-points lie 0.21 Å⁻¹ apart. The least direct gap lies at Γ. Here k is in the reciprocal axes of the conventional cell."], "on_the_method": {"known_error": "On compounds with a large volume per atom in our tests, it missed measured formation enthalpies by 0.06 eV per atom and volumes by 1.7% on average. Its competing phases and elements may have used any of our builds. Put on one zero, their energies agreed within 0.13 meV per atom in nine of ten, but about one magnetic run in fifty ended in another state."}}, "run_times": {"relaxation_and_ground_state": ["The learned potential PET-MAD, first guess at the structure, which DFT may not use (11 atoms): 15 s on 4 vCPUs (AMD EPYC).", "r²SCAN+rVV10 single point, 2 runs (11 atoms, 36 k-points, spin-polarised): 15 s each on 4 vCPUs (AMD EPYC).", "r²SCAN+rVV10 single point (11 atoms, 150 k-points): 8 s on 16 vCPUs (AMD EPYC).", "r²SCAN+rVV10 relaxation (11 atoms, 36 k-points, 8 steps): 12 s on 16 vCPUs (AMD EPYC).", "r²SCAN+rVV10 relaxation (11 atoms, 24 k-points, 6 steps): 16 s on 4 vCPUs (AMD EPYC).", "r²SCAN+rVV10 single point with band energies (11 atoms, 36 k-points, bands at 100 k-points): 11 s on 16 vCPUs (AMD EPYC).", "r²SCAN+rVV10 single point with band energies (11 atoms, 36 k-points, bands at 6 k-points): 9 s on 4 vCPUs (Intel Xeon).", "Together these used 13 vCPU-minutes."]}}